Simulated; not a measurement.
{"formula": "SrCaSi", "space_group": "Pnma", "property": "surface energy and band edges", "of": {"face": "(1 0 1)", "termination": "SrSi, with Sr at 0.25 Å beneath it as cut"}, "method": {"name": "r²SCAN on a slab, with HSE06 for the band edges that are marked so", "program": "dft", "known_error": "In our tests on ten faces, ionisation energies were on average 0.4 eV off in HSE06 and 0.8 in r²SCAN, and up to 1.1 and 1.7 too low (MgO), and seven faces' affinities 0.3 and 0.4 eV off on average, and up to 0.9 and 1.2; the surface energy is untested."}, "notes": ["The band edges are the crystal's own, and leave out the face's states in the gap.", "The cut breaks 10.0 Sr–Ca (3.76 to 3.81 Å), 10.0 Sr–Si (3.26 to 3.47 Å), 6.7 Sr–Sr (4.11 Å) and 3.3 Ca–Si (3.08 Å) bonds per nm², for the two new faces together.", "The Sr–Ca and Sr–Sr pairs were taken for bonds by their distances alone. Here those atoms are at most weakly bonded to each other, so those pairs are better read as contacts.", "The slab is bare and stoichiometric. A learned potential (PET-OMat) chose its cut and starting positions, from which r²SCAN relaxed it, with its middle held. A reconstruction may have been missed."], "structure": {"cell": {"a": 8.098, "b": 4.933, "c": 9.097}, "sites": [["Sr", "4c", 0.0222, 0.25, 0.1794], ["Ca", "4c", 0.1475, 0.25, 0.5744], ["Si", "4c", 0.2681, 0.25, 0.895]], "relaxed_in": "r²SCAN", "starting_structure": "a measured one from the Crystallography Open Database", "slab": {"atoms": 36, "thickness_A": 18.1, "surface_cell": {"a": 4.93, "b": 12.18, "gamma": 90.0}}}, "values": {"surface_energy_J_per_m2": 0.77, "ionisation_energy_eV": 2.95, "electron_affinity_eV": 2.26, "ionisation_energy_hse06_eV": 3.04, "electron_affinity_hse06_eV": 2.18, "gap_at_face_eV": 0.39, "filled_surface_states_above_valence_top_eV": 0.18, "empty_surface_states_below_conduction_bottom_eV": 0.11, "tensile_surface_stress_averaged_over_directions_N_per_m": 0.1, "outer_atoms_move_out_from_slab_middle_A": {"Si": -0.27, "Sr": 0.18}}, "ground_state": {"method": "r²SCAN", "program": "dft", "energy_above_hull_meV_per_atom": 0, "magnetic_order": "none"}, "notes_on_the_results": {"notes": ["The remaining notes are on the crystal's structure and ground state.", "At its size, the gap in r²SCAN is typically 20 to 40% too narrow, by our tests, and can be under half the real one."]}, "run_times": {"this_property": ["The learned potential PET-OMat, first guess at the structure, which DFT may not use (12 atoms): 8 s on 4 vCPUs (AMD EPYC).", "The learned potential PET-OMat, screening and relaxations of candidate slabs, 3 runs (at most 128 atoms): from 27 s (1 face) to 3.5 min (13 faces) on 16 vCPUs, summing to 4.8 min.", "r²SCAN relaxation in a fixed cell, 6 runs (cell with vacuum): from 16 s (24 atoms, 15 k-points, 6 steps) to 35 s (36 atoms, 15 k-points, 4 steps) on 16 vCPUs (AMD EPYC), summing to 2.3 min.", "r²SCAN single point, 7 runs: from 11 s (12 atoms, 120 k-points) to 50 s (24 atoms, 24 k-points, cell with vacuum) on 4 vCPUs (AMD EPYC), summing to 2.9 min.", "r²SCAN single point, 5 runs (cell with vacuum): from 12 s (24 atoms, 18 k-points) to 40 s (36 atoms, 24 k-points) on 16 vCPUs (AMD EPYC), summing to 2.0 min.", "r²SCAN single point with band energies, 3 runs (36 atoms, cell with vacuum): from 42 s (24 k-points, bands at 18 k-points) to 86 s (24 k-points, bands at 22 k-points) on 16 vCPUs (AMD EPYC), summing to 2.8 min.", "r²SCAN single point with band energies, 2 runs (12 atoms, 54 k-points, bands at 1 k-point): 8 to 9 s each on 4 vCPUs (AMD EPYC).", "HSE06 single point with band energies (12 atoms, 54 k-points, bands at 3 k-points): 30 s on 16 vCPUs (AMD EPYC).", "HSE06 single point, 3 runs (24 atoms, 8 k-points, cell with vacuum): 5.3 to 8.0 min each on 16 vCPUs (AMD EPYC), summing to 19 min.", "Together these used 8.6 vCPU-hours.", "These runs were for 3 cuts of its faces together."]}}